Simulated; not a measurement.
{"formula": "CoSb2O6", "space_group": "P4_2/mnm", "property": "the elastic constants, and the bulk, shear and Young's moduli, in HSE06+D3", "method": {"name": "small strains in HSE06, starting from the crystal as relaxed in HSE06+D3", "program": "dft", "run_in": "HSE06+D3", "in_general": "The crystal is relaxed in HSE06, with D3 dispersion if its ground state is in HSE06+D3 or has layers, chains or molecules, and strained slightly along each independent direction, in its magnetic order. Each cell's atoms are relaxed on a coarse k-mesh, and r²SCAN's change of stress on a fine one corrects for that, except in magnetic, correlated or nearly gapless insulators. The moduli are Hill's means at 0 K. The DFT code relaxes the crystal and each strained cell's atoms, and gives the stresses. Our own scripts combine them and fit the constants."}, "caution": "Some of these results are doubtful; see the notes after them.", "structure": {"cell": {"a": 4.632, "c": 9.244}, "sites": [["Co", "2a", 0, 0, 0], ["Sb", "4e", 0, 0, 0.3323], ["O", "4f", 0.3104, 0.3104, 0], ["O", "8j", 0.3009, 0.3009, 0.3266]], "relaxed_in": "HSE06+D3", "starting_structure": "a measured one from the Crystallography Open Database"}, "values": {"bulk_modulus_in_HSE06+D3_in_GPa": null, "shear_modulus_in_HSE06+D3_in_GPa": null, "Young's_modulus_in_HSE06+D3_in_GPa": null}, "notes_on_the_results": {"notes": ["There are no reliable elastic constants in HSE06+D3. A strained cell lies 2.6 meV per atom lower than it would if its stress were linear in the strain, so the stresses give no reliable elastic constants. That can happen where a strain lets an open shell's orbitals or spins settle into another state, or where the crystal is near an instability.", "A linear fit to the stresses all the same gives, in GPa, C₁₁ = 270, C₁₂ = 180, C₁₃ = 118, C₃₃ = 331, C₄₄ = 101, C₆₆ = 201 (atoms relaxed under strains of about 1%, x along a and y in the plane of a and b, averaged over magnetic domains). Hill's mean of those gives a bulk modulus of 189 GPa and a shear modulus of 100 GPa. These numbers may be far off, and don't count as results."], "on_the_method": {"caveats": ["D3's coefficients change steeply with this crystal's size, which may have given it a false cell, energy, modulus or magnetic order."]}}, "run_times": {"this_calculation": ["HSE06+D3 relaxation in a fixed cell for the elastic constants, 7 runs (36 atoms, 12 k-points, spin-polarised): from 2.4 min (2 steps) to 6.2 min (5 steps) on 16 vCPUs (Intel Xeon), summing to 27 min."]}}